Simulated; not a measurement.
{"formula": "Nd2Zr2O7", "space_group": "Fd-3m", "property": "the optical frequencies, with the atoms that move in each", "method": {"name": "lattice dynamics at Γ, starting from the crystal as relaxed in RPBE", "program": "our DFT code", "run_in": "RPBE", "as_run": ["Our DFT code calculated the vibrations at Γ by perturbation theory in RPBE, for the relaxed crystal."], "in_general": "The harmonic frequencies at the zone centre of the primitive cell are calculated in the ground state's own method and magnetic order, for a metal or an insulator. They leave out the longitudinal shift, anharmonicity and the rest of the zone, so they can't show that a crystal is stable. Against 15 or more crystals' measurements, r²SCAN's and HSE06's highest frequency was typically 2 or 3% off, more if soft. Our DFT code gives the force constants, or VASP the forces on displaced atoms, from which our own scripts take them. The scripts impose the crystal's symmetry and the acoustic sum rule, and find the modes.", "caveats": ["An imaginary frequency means that in RPBE the crystal would distort along that vibration.", "Our PAW files hold the 4f electrons of Nd in the core, as those of a trivalent ion, so its 4f moments and levels are left out unless a method treats that shell by name."]}, "notes": ["Our DFT code calculated the vibrations at Γ by perturbation theory in RPBE, for the relaxed crystal."], "caution": "Some of these results are doubtful; see the notes after them.", "structure": {"origin_choice": 2, "cell": {"a": 10.847}, "sites": [["Nd", "16c", 0, 0, 0], ["Zr", "16d", 0.5, 0.5, 0.5], ["O", "8a", 0.125, 0.125, 0.125], ["O", "48f", 0.4166, 0.125, 0.125]], "relaxed_in": "RPBE", "starting_structure": "a measured one from the Crystallography Open Database"}, "values": {"lowest_optical_vibration_at_Γ_in_cm⁻¹": -26, "highest_vibration_at_Γ_without_the_longitudinal_shift_in_cm⁻¹": 711}, "notes_on_the_results": {"notes": ["Optical vibrations at Γ in cm⁻¹, each with the element that has the largest share of its kinetic energy: 26i (×3, 99% Nd), 50 (×2, 88% Nd), 66 (×3, 55% Nd), 109 (×3, 64% Nd), 112 (×3, 97% Zr), 118 (×2, 59% O), 171 (×3, 49% O), 194 (×3, 84% O), 216 (66% Nd), 227 (×3, 100% O), 262 (×3, 97% O), 275 (80% Zr), 279 (×3, 100% O), 292 (×3, 56% Zr), 295 (×2, 100% O), 339 (80% O), 349 (×3, 93% O), 359 (×2, 61% Zr), 383 (×3, 100% O), 461 (×3, 88% O), 462 (100% O), 500 (×3, 100% O), 516 (×3, 100% O), 521 (×3, 99% O), 711 (×3, 100% O). In a polar crystal these are the transverse frequencies.", "An imaginary frequency means that in RPBE the crystal would distort along that vibration. Moving the atoms along the vibration at 26i cm⁻¹ would lower the space group to I-42d, R32 or Ima2, or further, depending on how its components are combined.", "With an imaginary vibration, no element's frequency in step with its copies is given, nor the root mean square of all."]}, "run_times": {"this_calculation": ["Our DFT code, RPBE DFPT Γ-point phonons with their ground state (22 atoms, 3×3×3 k-mesh): 23 s on 16 vCPUs (AMD EPYC)."]}}